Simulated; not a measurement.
{"formula": "Ga2(HPO3)3", "space_group": "P6_3/m", "property": "electronic permittivity and Born charges", "method": {"name": "HSE06 perturbation theory, with the ions held, on the structure from r²SCAN", "program": "dft", "known_error": "In our tests of HSE06 on 19 crystals without moments, the electronic permittivity was typically 2% from the measured one, and at worst 35% too low, but no tested crystal was molecular or hydrogen-bonded."}, "notes": ["The indices and the reflectance, at normal incidence, hold well below the gap and above the vibrations, and the polarisability is by Clausius and Mossotti's relation. A single permittivity is a mean over directions, and the single index and the reflectance follow from the mean electronic permittivity. The principal indices are listed lowest first, and the birefringence is their spread.", "Tensors have x along a and y in the plane of a and b, and a Born tensor is that of the atom at its site's listed position, with a row for each direction of the field. An element's sites are numbered in the structure's order.", "The structure's stability wasn't tested in HSE06.", "The remaining notes are on the crystal's structure and ground state.", "The gap in r²SCAN is typically 20 to 30% too narrow, by our tests."], "structure": {"cell": {"a": 7.942, "c": 7.253}, "sites": [["Ga", "4f", "1/3", "2/3", 0.0504], ["H", "6h", 0.0262, 0.1829, 0.25], ["P", "6h", 0.3568, 0.0475, 0.25], ["O", "6h", 0.1297, 0.5188, 0.25], ["O", "12i", 0.1642, 0.7317, 0.5739]], "relaxed_in": "r²SCAN", "starting_structure": "a measured one from the Crystallography Open Database"}, "values": {"electronic_permittivity": 2.6, "refractive_index": 1.61, "principal_refractive_indices": [1.603, 1.603, 1.629], "birefringence": 0.026, "reflectance_below_the_gap": 0.055, "electronic_polarisability_Å3_per_formula_unit": 16.4, "electronic_permittivity_tensor": [[2.57, 0, 0], [0, 2.57, 0], [0, 0, 2.65]], "born_charges_e": [{"site": "Ga", "mean": 3.43, "tensor": [[3.27, -0.26, 0], [0.26, 3.27, 0], [0, 0, 3.75]]}, {"site": "H", "mean": -0.23, "tensor": [[-0.24, -0.02, 0], [0.05, -0.24, 0], [0, 0, -0.21]]}, {"site": "P", "mean": 3.1, "tensor": [[2.13, -0.1, 0], [-0.67, 3.76, 0], [0, 0, 3.42]]}, {"site": "O1", "mean": -1.86, "tensor": [[-1.6, -1.04, 0], [-0.8, -2.38, 0], [0, 0, -1.61]]}, {"site": "O2", "mean": -1.65, "tensor": [[-1.84, -0.14, 0.86], [-0.18, -1.05, 0.18], [0.78, 0.11, -2.06]]}]}, "ground_state": {"method": "r²SCAN", "program": "dft", "energy_above_hull_meV_per_atom": 0, "magnetic_order": "none"}, "run_times": {"this_property": ["HSE06 single point (34 atoms, 2×2×2 k-mesh): 14 s on 16 vCPUs (Intel Xeon).", "HSE06 DFPT permittivity and Born charges with their ground state (34 atoms, 2×2×2 k-mesh, further k-points of its own for the field's response): 1.7 min on 16 vCPUs (Intel Xeon).", "Together these used 31 vCPU-minutes."]}}